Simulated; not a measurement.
{"stack_from_the_bottom_up": "Cu(111) | AlAu2-terminated AuAl(101)", "subject": "The electrical resistance and the adhesion of a clean, sharp join of two conductors, as at the floor of a via in a chip's wiring.", "series": ["Sharp joins with Cu(111) (what changes is the other conductor, and with it the match of the lattices)", "Sharp joins with AlAu2-terminated AuAl(101) (what changes is the other conductor, and with it the match of the lattices)"], "method": {"structure": "Plane-wave PAW r²SCAN in our DFT code, at 0 K, with a smooth cutoff centred on 450 eV and no spin–orbit coupling. The slab has 103 atoms and 62 Å², with vacuum beyond it and a dipole correction. Its crystals share one plane lattice, at which each bulk was relaxed along the normal. Each lead's outer planes keep that bulk's spacing, and the upper ones move as one block. The rest was relaxed with 14 k-points in the plane and 0.2 eV of Gaussian smearing, without spin.", "search": "The learned potentials PET-MAD-XS and PET-MAD proposed forms, in 360 relaxations and short anneals. Those varied each crystal's translation and twin, and the number of each lead's atoms at its face (by whole formula units), which come from or go to its bulk. 2 of 2 independent searches ended within 0.01 J/m² of PET-MAD's lowest. r²SCAN relaxed 6 forms, and the lowest that kept both leads' crystals whole is given. The faces, their terminations and orientation, and the repeat were chosen, and not searched. The interfaces were kept sharp, so mixing and reaction weren't tried.", "resistance": "Landauer transmission at zero bias between two semi-infinite perfect crystals, from plane-wave PAW DFT in our DFT code, in r²SCAN, PBEsol, LAK (the meta-GGA of Lebeda, Aschebrock and Kümmel) and PBEsol+SOC (with spin–orbit coupling), all on one structure. The junction's potential comes from a slab of 196 atoms, with about 15 Å or more of each crystal, k-points that span 38 Å or more, a Gaussian smearing of 0.1 eV and no search for lower electronic states. Each crystal's potential comes from a bulk run of its own. The plane waves fade out smoothly around 450 eV in r²SCAN, 360 eV in PBEsol, 570 eV in LAK and 360 eV in PBEsol+SOC. The conductance per area, G, is averaged over the electrons' energies at 300 K, with the atoms at rest, and is summed over 72 inequivalent k-points in r²SCAN, on a fixed mesh of 14×10. With G₁ and G₂ the perfect crystals' ballistic conductances, the specific resistance is 1/G − (1/G₁ + 1/G₂)/2, a formula that takes the arriving electrons' directions to be randomised. 1 fΩ m² is 10⁻¹⁵ Ω m².", "adhesion": "The work of adhesion parts two materials. A bare lead is left with a perfect, pure face, for which any atoms come from or go to its bulk. Each half keeps the stack's plane lattice, and was shaken and relaxed by r²SCAN, with no search for reconstructions. The energies are single points with 28 k-points and 0.15 eV of smearing, extrapolated to none, each with a search for lower electronic states, which tries other magnetic orders in r²SCAN only. PBEsol and RPBE use r²SCAN's structures, scaled evenly to their own mean volume of the two leads."}, "checks_and_errors": {"resistance": "This method missed its lab check. On sharp joins of 27 pairs of elemental metals, the main method differed from the resistances measured in cold, mostly sputtered multilayers by a factor of 1.8 on average, with 16 too high, and several off by over threefold. A magnet counted by a quarter of the sum of its two spins' resistances. Without the 4 pairs that mix most in those samples the mean factor was 1.6. Where two pairs' measurements differ by over 75%, it ordered them rightly 83% of the time. Through a layer of h-BN it was many orders of magnitude under the one measurement, whose transferred sheet may not have been in clean contact. We found no usable measurement for a conducting liner, a residue or a compound's join. As a second code, SIESTA with TBtrans repeated 88 of our smaller junctions in PBEsol, on the same structures and by the same formula. Of those, 53 had a liner or residue, and 81 were drawn at random. It gave no result on 2 more. It hadn't finished 2 more. Our DFT code's whole resistance differed from SIESTA's by a median 1.9%, and by at most 17%.", "adhesion": "Works of adhesion missed our lab check, on 12 similar pairs, nearly all with Cu. Clean cells at 0 K differed from the measurements, most of which were made hot, by 99% of their size on average (10 too high).", "our_tests_of_these_stacks": "In 12 stacks, longer leads with refined k-points moved the resistance by under 4%, but by 9% through graphene. In eight, denser k-points moved the work by under 1%. Relaxing 4 Å more of each lead moved the work by up to 3%, and the resistance by up to 4% in six joins and by 5, 9 and 21% through three crystalline films. In 12 joins drawn at random, a search of twice the effort from another seed found a form over 0.01 J/m² lower once, by 0.02 J/m². Another orientation can change both values far more. ", "limits": "A real join is often rough, mixed or contaminated. A small repeat has no widely spaced misfit dislocations, and fixes the crystals' orientation and strain."}, "layers_in_r²SCAN": {"lower Cu": {"crystal": "fcc", "surface_cells": 11, "principal_strains_in_the_plane_percent": [2.1, -0.8], "strain_along_the_normal_percent": -0.5}, "upper AuAl": {"crystal": "space group P2_1/m", "surface_cells": 2, "principal_strains_in_the_plane_percent": [0.7, -2.1], "strain_along_the_normal_percent": 0.8, "least_angle_between_its_closest_rows_and_those_of_the_crystal_below_deg": 7}, "atoms_added_to_the_lower_and_the_upper_lead's_perfect_face": [0, 0]}, "resistance": {"by_method": {"r²SCAN": {"specific_resistance_fOhm_m2": 0.923, "conductance_per_fOhm_m2": 0.4474, "perfect_crystal's_ballistic_conductance_per_fOhm_m2": {"lower Cu": 1.12, "upper AuAl": 0.578}, "percent_of_channels_reflected": {"lower Cu": 59.9, "upper AuAl": 22.6}, "percent_that_must_reflect_for_want_of_a_channel_at_the_same_wavevector_of_this_cell": {"lower Cu": 48.0, "upper AuAl": 0.0}, "change_in_the_resistance_on_every_other_k_point_percent": -1.5}, "PBEsol": {"specific_resistance_fOhm_m2": 0.904, "conductance_per_fOhm_m2": 0.4553, "perfect_crystal's_ballistic_conductance_per_fOhm_m2": {"lower Cu": 1.12, "upper AuAl": 0.592}, "percent_of_channels_reflected": {"lower Cu": 59.2, "upper AuAl": 23.1}, "percent_that_must_reflect_for_want_of_a_channel_at_the_same_wavevector_of_this_cell": {"lower Cu": 47.0, "upper AuAl": 0.0}, "change_in_the_resistance_on_every_other_k_point_percent": -1.1}, "LAK": {"specific_resistance_fOhm_m2": 0.941, "conductance_per_fOhm_m2": 0.4426, "perfect_crystal's_ballistic_conductance_per_fOhm_m2": {"lower Cu": 1.12, "upper AuAl": 0.574}, "percent_of_channels_reflected": {"lower Cu": 60.4, "upper AuAl": 23.0}, "percent_that_must_reflect_for_want_of_a_channel_at_the_same_wavevector_of_this_cell": {"lower Cu": 49.0, "upper AuAl": 0.0}, "change_in_the_resistance_on_every_other_k_point_percent": -1.2}, "PBEsol+SOC": {"specific_resistance_fOhm_m2": 0.94, "conductance_per_fOhm_m2": 0.4428, "perfect_crystal's_ballistic_conductance_per_fOhm_m2": {"lower Cu": 1.12, "upper AuAl": 0.575}, "percent_of_channels_reflected": {"lower Cu": 60.3, "upper AuAl": 22.9}, "percent_that_must_reflect_for_want_of_a_channel_at_the_same_wavevector_of_this_cell": {"lower Cu": 49.0, "upper AuAl": 0.0}, "change_in_the_resistance_on_every_other_k_point_percent": 0.6}}, "range_across_methods_as_percent_of_their_mean": 4.1, "what_it_adds_to_a_via_of_10_by_10_nm_in_r²SCAN_ohm": 9.23, "specific_resistance_if_the_join_scattered_every_electron_at_random_from_r²SCAN's_leads_fOhm_m2": 1.31}, "adhesion": {"lower Cu | upper AuAl": {"work_of_adhesion_J_m2": {"r²SCAN": 2.33, "PBEsol": 2.49, "RPBE": 1.66}, "work_functions_of_the_parted_faces_in_r²SCAN_eV": {"lower half": 4.82, "upper half": 4.84}}}, "other_low_forms": [{"r²SCAN_energy_over_the_given_form_J_m2": 0.004, "r²SCAN_specific_resistance_fOhm_m2": 0.92}], "bonds_and_charges_in_r²SCAN": {"lower Cu | upper AuAl": {"spacing_of_the_two_first_layers_A": 2.17, "their_ranges_of_heights_A": [0.22, 0.13], "pairs_of_the_two_materials": {"Cu-Al": {"shortest_A": 2.43, "within_3.04_A": {"per_nm2": 16.2, "mean_A": 2.69}}, "Cu-Au": {"shortest_A": 2.55, "within_3.22_A": {"per_nm2": 22.7, "mean_A": 2.73}}}, "atoms_at_the_interface": {"lower Cu": {"Cu": {"atoms": 11, "mean_bader_charge_e": -0.05}}, "upper AuAl": {"Au": {"atoms": 4, "mean_bader_charge_e": -1.89}, "Al": {"atoms": 2, "mean_bader_charge_e": 1.81}}}}, "the leads' deeper relaxed planes": {"lower Cu": {"Cu": {"atoms": 22, "mean_bader_charge_e": 0.0}}, "upper AuAl": {"Al": {"atoms": 8, "mean_bader_charge_e": 1.94}, "Au": {"atoms": 8, "mean_bader_charge_e": -1.84}}}, "net_bader_charge_e_per_nm2": {"lower Cu": -0.8, "upper AuAl": 0.8}}, "structure": {"about": "The relaxed slab. Its first 22 atoms and its next 24 are perfect crystal, which the lower and the upper lead continue.", "cell_A": [[6.7709, 0.0, 0.0], [0.2389, 9.1174, 0.0], [0.0, 0.0, 36.0]], "atoms_A": [["Cu", 2.803, 4.28, 8.554], ["Cu", 2.252, 6.767, 8.554], ["Cu", 1.463, 0.136, 8.554], ["Cu", 0.913, 2.623, 8.554], ["Cu", 0.362, 5.109, 8.554], ["Cu", 6.583, 7.596, 8.554], ["Cu", 5.794, 0.965, 8.554], ["Cu", 5.243, 3.452, 8.554], ["Cu", 4.693, 5.938, 8.554], ["Cu", 4.142, 8.425, 8.554], ["Cu", 3.353, 1.794, 8.554], ["Cu", 1.811, 5.35, 6.5], ["Cu", 1.26, 7.837, 6.5], ["Cu", 0.471, 1.206, 6.5], ["Cu", 6.691, 3.693, 6.5], ["Cu", 6.141, 6.179, 6.5], ["Cu", 5.591, 8.666, 6.5], ["Cu", 4.801, 2.035, 6.5], ["Cu", 4.251, 4.522, 6.5], ["Cu", 3.701, 7.008, 6.5], ["Cu", 2.911, 0.377, 6.5], ["Cu", 2.361, 2.864, 6.5], ["Al", 3.498, 3.974, 23.042], ["Al", 0.113, 3.974, 23.042], ["Al", 3.412, -0.003, 23.617], ["Al", 0.027, -0.003, 23.617], ["Au", 1.749, 1.965, 23.778], ["Au", 5.135, 1.965, 23.778], ["Au", 3.566, 6.462, 23.86], ["Au", 0.181, 6.462, 23.86], ["Au", 1.898, 8.151, 25.546], ["Au", 5.283, 8.151, 25.546], ["Au", 3.476, 3.531, 25.628], ["Au", 0.091, 3.531, 25.628], ["Al", 1.813, 5.499, 25.789], ["Al", 5.199, 5.499, 25.789], ["Al", 1.727, 1.522, 26.364], ["Al", 5.112, 1.522, 26.364], ["Al", 3.591, 8.526, 27.47], ["Al", 6.976, 8.526, 27.47], ["Al", 3.505, 4.549, 28.045], ["Al", 0.119, 4.549, 28.045], ["Au", 1.842, 6.517, 28.206], ["Au", 5.227, 6.517, 28.206], ["Au", 3.42, 1.897, 28.288], ["Au", 6.805, 1.897, 28.288], ["Cu", 5.75, 1.033, 14.84], ["Cu", 5.206, 3.545, 14.788], ["Cu", 4.655, 6.106, 14.687], ["Cu", 4.04, 8.537, 14.655], ["Cu", 3.33, 1.872, 14.788], ["Cu", 2.746, 4.402, 14.639], ["Cu", 2.216, 6.809, 14.621], ["Cu", 1.42, 0.264, 14.663], ["Cu", 0.929, 2.664, 14.662], ["Cu", 0.292, 5.204, 14.803], ["Cu", 6.628, 7.678, 14.676], ["Cu", 4.775, 2.135, 12.708], ["Cu", 4.242, 4.628, 12.67], ["Cu", 3.672, 7.111, 12.609], ["Cu", 2.881, 0.499, 12.643], ["Cu", 2.349, 2.953, 12.639], ["Cu", 1.767, 5.437, 12.629], ["Cu", 1.239, 7.949, 12.619], ["Cu", 0.419, 1.307, 12.655], ["Cu", 6.659, 3.799, 12.699], ["Cu", 6.13, 6.277, 12.652], ["Cu", 5.564, 8.775, 12.68], ["Cu", 3.793, 3.204, 10.607], ["Cu", 3.238, 5.682, 10.593], ["Cu", 2.688, 8.186, 10.584], ["Cu", 1.887, 1.548, 10.596], ["Cu", 1.339, 4.027, 10.601], ["Cu", 0.798, 6.522, 10.591], ["Cu", 0.239, 9.015, 10.596], ["Cu", 6.218, 2.385, 10.615], ["Cu", 5.68, 4.862, 10.606], ["Cu", 5.133, 7.355, 10.6], ["Cu", 4.338, 0.724, 10.611], ["Au", 1.952, 8.072, 16.826], ["Au", 5.298, 8.068, 16.819], ["Au", 3.51, 3.499, 16.92], ["Au", 0.126, 3.5, 16.94], ["Al", 1.862, 5.49, 16.861], ["Al", 5.268, 5.457, 16.95], ["Al", 1.781, 1.499, 17.06], ["Al", 5.142, 1.508, 17.307], ["Al", 3.606, 8.592, 18.66], ["Al", 0.249, 8.589, 18.63], ["Al", 3.55, 4.596, 19.233], ["Al", 0.167, 4.586, 19.256], ["Au", 1.877, 6.542, 19.354], ["Au", 5.277, 6.555, 19.363], ["Au", 3.425, 1.918, 19.371], ["Au", 0.12, 1.911, 19.367], ["Au", 1.811, 3.601, 21.119], ["Au", 5.19, 3.596, 21.117], ["Au", 3.626, 8.101, 21.222], ["Au", 0.22, 8.112, 21.212], ["Al", 1.719, 0.96, 21.312], ["Al", 5.101, 0.981, 21.286], ["Al", 1.87, 6.098, 21.925], ["Al", 5.26, 6.088, 21.931]]}, "run_times": ["r²SCAN relaxation of a bulk crystal, in our DFT code (1 atoms): 5 s on 8 vCPUs (AMD EPYC).", "r²SCAN relaxation of a bulk crystal, in our DFT code (8 atoms): 30 s on 16 vCPUs (AMD EPYC).", "r²SCAN relaxation of the bulk crystals on their common plane lattice, in our DFT code (8 atoms): 70 s on 16 vCPUs (AMD EPYC).", "search for the stack's forms with the learned potentials PET-MAD-XS and PET-MAD, 2 runs (103 atoms): 492 to 505 s each on 16 vCPUs (AMD EPYC, Intel Xeon).", "r²SCAN relaxation of the stack, in our DFT code, 6 runs (102 to 105 atoms): 167 to 806 s each on 16 vCPUs (AMD EPYC, Intel Xeon).", "r²SCAN single point of a strained bulk crystal, in our DFT code, 2 runs (1 to 8 atoms): 43 to 502 s each on 16 vCPUs (AMD EPYC, Intel Xeon).", "r²SCAN single point, in our DFT code, 4 runs (48 to 103 atoms): 730 to 1,897 s each on 16 vCPUs (AMD EPYC, Intel Xeon).", "r²SCAN relaxation of one of the parted halves, in our DFT code, 2 runs (48 to 55 atoms): 92 to 159 s each on 16 vCPUs (Intel Xeon).", "PBEsol relaxation of a bulk crystal, in our DFT code (1 atoms): 5 s on 8 vCPUs (AMD EPYC).", "PBEsol relaxation of a bulk crystal, in our DFT code (8 atoms): 33 s on 16 vCPUs (AMD EPYC).", "PBEsol single point, in our DFT code, 2 runs (48 to 55 atoms): 206 to 310 s each on 16 vCPUs (Intel Xeon 6975P-C).", "RPBE relaxation of a bulk crystal, in our DFT code (1 atoms): 5 s on 8 vCPUs (AMD EPYC).", "RPBE relaxation of a bulk crystal, in our DFT code (8 atoms): 38 s on 16 vCPUs (AMD EPYC).", "RPBE single point, in our DFT code, 3 runs (48 to 103 atoms): 181 to 2,180 s each on 16 vCPUs (Intel Xeon, Intel Xeon 6975P-C).", "PBEsol single point, in our DFT code, in which at least one calculation stopped for want of memory: 2,013 s on 16 vCPUs (Intel Xeon).", "PBEsol single point, in our DFT code (103 atoms): 277 s on 32 vCPUs (AMD EPYC).", "r²SCAN transmission in our DFT code, 2 runs (196 atoms): 1,388 to 2,451 s each on 32 vCPUs (AMD EPYC 9755, Intel Xeon).", "PBEsol transmission in our DFT code (196 atoms): 679 s on 32 vCPUs (AMD EPYC).", "LAK transmission in our DFT code (196 atoms): 2,715 s on 32 vCPUs (AMD EPYC 9755).", "PBEsol+SOC transmission in our DFT code (196 atoms): 288 s on one H100."]}